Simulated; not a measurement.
{"formula": "SnSe", "space_group": "Pnma", "property": "the elastic constants, and the bulk, shear and Young's moduli", "method": {"name": "small strains, starting from the crystal as relaxed in rev-vdW-DF2", "program": "VASP 6.6.1", "run_in": "rev-vdW-DF2", "as_run": ["VASP strained the relaxed crystal, in rev-vdW-DF2."], "by_quantity": ["bulk modulus: rev-vdW-DF2, Hill's mean"], "in_general": "The cell is strained slightly along each independent direction, its atoms are relaxed, and the elastic constants are read from the stresses, in the ground state's own method and magnetic order. The moduli are Hill's means for a dense polycrystal at 0 K. They say how a perfect crystal gives at first, and nothing of when it yields or breaks. Our DFT code, VASP or ABINIT gives the forces and stresses, and our own scripts fit the constants to them. Outside our DFT code they also relax the atoms, and they correct VASP's stress for its cutoff."}, "notes": ["VASP strained the relaxed crystal, in rev-vdW-DF2."], "values": {"bulk_modulus_in_GPa": 30, "shear_modulus_in_GPa": 19, "Young's_modulus_in_GPa": 47}, "structure": {"cell": {"a": 11.628, "b": 4.193, "c": 4.473}, "sites": [["Sn", "4c", 0.1191, 0.25, 0.1074], ["Se", "4c", 0.3561, 0.25, 0.0252]], "relaxed_in": "rev-vdW-DF2", "starting_structure": "a calculated one from the Materials Project"}, "notes_on_the_results": {"notes": ["Elastic constants in GPa (atoms relaxed under strains of about 1%, x along a and y in the plane of a and b): C₁₁ = 60.5, C₁₂ = 10.9, C₁₃ = 14.0, C₂₂ = 71.5, C₂₃ = 32.1, C₃₃ = 37.9, C₄₄ = 36.8, C₅₅ = 17.6, C₆₆ = 14.4.", "A polycrystal, by Hill's mean: bulk modulus 30.4 GPa, shear modulus 18.9 GPa, Young's modulus 47.0 GPa, Poisson's ratio 0.24."]}, "run_times": {"this_calculation": ["The learned potential PET-OMat, finite-difference Hessian to precondition DFT's relaxation, 7 runs (8 atoms): 7 to 12 s each on 4 vCPUs, summing to 62 s.", "VASP, rev-vdW-DF2 relaxation in a fixed cell for the elastic constants, 7 runs (8 atoms, 240 k-points): from 2.4 min (2 steps) to 7.1 min (3 steps) on 16 vCPUs, summing to 35 min.", "VASP, rev-vdW-DF2 single point for the elastic constants (8 atoms, 240 k-points): 61 s on 16 vCPUs (AMD EPYC).", "Together these used 9.7 vCPU-hours."]}}